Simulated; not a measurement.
{"formula": "ZrZnGa2", "space_group": "P4/mmm", "property": "relaxed structure and formation energy", "method": {"name": "r²SCAN", "program": "dft", "known_error": "On alloys and other crystals with few anions or none in our tests, it missed measured formation enthalpies by 0.05 eV per atom and volumes by 1.5% on average. Its competing phases and elements may have used any of our builds. Put on one zero, their energies agreed within 0.13 meV per atom in nine of ten, but about one magnetic run in fifty ended in another state."}, "notes": ["A learned potential took the relaxation's first steps, and DFT finished it. No distortion of lower symmetry was looked for, except any that an order of spins or orbitals brings, so the crystal may be unstable against one.", "The hull is built from a list of measured and predicted phases of these elements, in the same method. Most of those were relaxed by a learned potential and then loosely by DFT, which in a few left the potential's cell as it was.", "In our tests the cohesive energies of 22 transition metals missed by 0.4 eV per atom on average, and a compound carries its elements' errors in proportion.", "The states at the Fermi level are averaged over about 0.1 eV.", "The formation energy is relative to ω-Zr (lower in r²SCAN than its usual form), hcp Zn and α-Ga.", "Our list of phases has no other structure of this formula, so none was compared."], "structure": {"cell": {"a": 4.069, "c": 3.992}, "sites": [["Zr", "1a", 0, 0, 0], ["Zn", "1c", 0.5, 0.5, 0], ["Ga", "2e", 0, 0.5, 0.5]], "relaxed_in": "r²SCAN", "before_relaxation": {"source": "a calculated one, made by putting other elements into a structure from the Materials Project or the Crystallography Open Database and relaxing it with the learned potential PET-OMat", "space_group": "P4/mmm", "cell": {"a": 4.107, "c": 4.016}, "sites": [["Zr", "1a", 0, 0, 0], ["Zn", "1c", 0.5, 0.5, 0], ["Ga", "2e", 0, 0.5, 0.5]]}}, "values": {"formation_energy_eV_per_atom": -0.529, "energy_above_hull_meV_per_atom": 0, "cohesive_energy_eV_per_atom": 3.74, "band_gap_eV": 0.0, "states_at_fermi_level_per_eV_per_atom": 0.22, "unenhanced_sommerfeld_coefficient_mJ_per_K2_per_mol_of_atoms": 0.53, "density_g_per_cm3": 7.44, "volume_Å3_per_atom": 16.52, "magnetic_order": "none", "dimensions_of_bonding": 3, "is_polar": false, "nearest_neighbours_Å": {"Zn–Ga": 2.85, "Zr–Ga": 2.85}, "neighbours": {"Zr": "8 Ga at 2.85 Å and 4 Zn at 2.88 Å [cuboctahedron]", "Zn": "8 Ga at 2.85 Å and 4 Zr at 2.88 Å [cuboctahedron]", "Ga": "4 Zr at 2.85 Å, 4 Zn at 2.85 Å and 4 Ga at 2.88 Å [cuboctahedron]"}, "shortest_distances_of_other_pairs_Å": {"Zr–Zr": 3.99, "Zn–Zn": 3.99}, "lowest_mixture_of_other_formulas": [{"formula": "Zr2Zn3Ga3", "space_group": "Pmmm", "share_of_atoms": 0.667, "formation_energy_eV_per_atom": -0.514, "structure_is_from": "the Materials Project"}, {"formula": "ZrGa3", "space_group": "I4/mmm", "share_of_atoms": 0.333, "formation_energy_eV_per_atom": -0.521, "structure_is_from": "the Materials Project"}], "energy_above_that_mixture_meV_per_atom": -12}, "notes_on_the_results": {"notes": ["The relaxed crystal is itself among the listed phases, one built by analogy with a form of ZrZnAl₂.", "No lower state came from starting with parallel spins."]}, "run_times": {"relaxation_and_ground_state": ["r²SCAN single point, 4 runs (4 atoms): from 3 s (432 k-points, light settings) to 9 s (128 k-points, spin-polarised) on 4 vCPUs (Intel Xeon), summing to 26 s.", "r²SCAN relaxation, 2 runs (4 atoms, 5 steps): 6 s (588 k-points) and 30 s (3,168 k-points) on 4 vCPUs (Intel Xeon 6975P-C).", "r²SCAN single point with band energies (4 atoms, 640 k-points, bands at 307 k-points): 3 s on 16 vCPUs (AMD EPYC).", "Together these used 4.9 vCPU-minutes."]}}